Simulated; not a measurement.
{"formula": "BaPTe3", "space_group": "P2_1/c", "property": "pair of antisites", "of": {"defect": "Ba and Te on each other's sites", "ends_as": "another defect, in which an exchanged atom lies far from the site that it was given", "charge": 0}, "method": {"name": "r²SCAN+rVV10 supercell, relaxed in a fixed cell", "program": "dft", "known_error": "It wasn't checked against measurement; in our tests larger cells changed it by up to 0.52 eV, and may change it by more where the two atoms aren't neighbours or leave their sites."}, "notes": ["Two nearby atoms of unlike elements, from among Ba and Te, were exchanged in a supercell of 60 atoms that repeats every 11.4 Å, and all atoms were relaxed in the fixed cell.", "Only the neutral defect was calculated, though in a crystal with a gap a charged one may cost less.", "An element's sites are numbered in the order in which the structure lists them.", "The values leave out spin–orbit coupling.", "The remaining notes are on the crystal's structure and ground state.", "The gap in r²SCAN+rVV10 is typically 20 to 30% too narrow, by our tests."], "caution": "Some of these results are doubtful; see the notes after them.", "values": {"energy_to_exchange_two_nearby_atoms_eV": 2.55}, "structure": {"cell": {"a": 7.745, "b": 8.346, "c": 13.169, "beta": 124.66}, "sites": [["Ba", "4e", 0.2212, 0.0903, 0.2531], ["P", "4e", 0.1023, 0.6046, 0.0579], ["Te", "4e", 0.1449, 0.1991, 0.9597], ["Te", "4e", 0.2718, 0.7159, 0.9617], ["Te", "4e", 0.3493, 0.5023, 0.2667]], "relaxed_in": "r²SCAN+rVV10", "starting_structure": "a calculated one from the Alexandria database"}, "ground_state": {"method": "r²SCAN+rVV10", "program": "dft", "energy_above_hull_meV_per_atom": 16, "magnetic_order": "none"}, "notes_on_the_results": {"notes": ["The cheapest pair that stays exchanged is Ba–Te3 (3.56 Å), whose exchange takes 2.55 eV.", "The exchanged Te ends 1.5 Å and the exchanged Ba ends 1.5 Å from the site that it was given, so the energy is that of what the swap turns into, and not of a plain pair of antisites. The distances that shorten by 0.4 Å or more, to under 3.6 Å, are 1 Ba–Te from 3.87 to 3.44 Å, 1 Te–Te from 3.56 to 2.94 Å, 3 Te–Te from 3.59 to 3.05 Å, 1 Te–Te from 4.15 to 3.29 Å, 1 Te–Te from 4.08 to 3.47 Å, 1 Te–Te from 4.34 to 3.58 Å and 1 more, which may include new bonds. In all, 3 Te and 1 Ba move by 0.8 to 1.5 Å.", "The crystal's gap in r²SCAN+rVV10 is 1.35 eV, and the swap leaves 2.0 electrons in it, about 0.3 eV above the valence band.", "A learned potential (PET-OMat) gave DFT its first guesses, and found no other low minimum by pushing the atoms around this pair, leaving aside any in which it goes back. Also relaxed: Ba–Te2 (3.61 Å) from a pushed guess, 0.20 eV higher; Ba–Te2 (3.61 Å) from its first guess, 0.21 eV higher; Ba–Te2 (3.72 Å), 0.35 eV higher; Ba–Te1 (3.67 Å), 0.55 eV higher; another Ba–Te3 (3.56 Å), 0.60 eV higher. Ba–Te1 (3.56 Å), Ba–Te2 (3.59 Å) and another Ba–Te1 (3.56 Å) don't count, since on relaxing one of the two atoms goes back to its own site. But the exchange of Ba–Te1 (3.56 Å) then leaves another defect, with an atom of Te 2.1 Å from the nearest Te site. That takes only about 2.0 eV, on the relaxation's k-points and with no further check, so the crystal may disorder more easily than its swap suggests."]}, "run_times": {"this_property": ["The learned potential PET-OMat, relaxations of a supercell with an antisite pair, 2 runs (60 atoms): 53 s (2 defect positions) and 1.8 min (6 defect positions) on 16 vCPUs.", "r²SCAN+rVV10 relaxation in a fixed cell, 9 runs (60 atoms, 4 k-points): from 37 s (9 steps) to 2.9 min (25 steps) on 16 vCPUs, summing to 15 min.", "r²SCAN+rVV10 single point, 19 runs: from 10 s (20 atoms, 24 k-points) to 1.8 min (60 atoms, 4 k-points, spin-polarised) on 16 vCPUs, summing to 14 min.", "r²SCAN+rVV10 single point (20 atoms, 12 k-points): 32 s on 4 vCPUs (Intel Xeon).", "r²SCAN+rVV10 relaxation in a fixed cell, 3 runs (60 atoms, 4 k-points): from 1.7 min (10 steps) to 31 min (18 steps) on 16 vCPUs (Intel Xeon), summing to 37 min.", "r²SCAN+rVV10 single point, 4 runs (60 atoms): from 2.9 min to 4.9 min (both of those: 4 k-points, spin-polarised) on 4 vCPUs (Intel Xeon), summing to 15 min.", "r²SCAN+rVV10 single point (60 atoms, 4 k-points, spin-polarised): 89 s on 16 vCPUs (Intel Xeon).", "Together these used 20 vCPU-hours.", "Its runs, timed or not, include those on the perfect crystal."]}}